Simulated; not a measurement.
{"formula": "Ba2NdSbO6", "space_group": "R-3", "property": "point defect", "of": {"defect": "Nd on Ba's site"}, "method": {"name": "HSE06 supercell at one k-point, with the atoms held where r²SCAN left them after a search in PBEsol, and corrected for its size, with the 4f electrons of Nd held in the core, as many as Nd³⁺ has", "program": "VASP 6.6.1, with our DFT code for the band gap and the permittivities, and pydefect 0.10.1 for the correction", "known_error": "This sort of defect wasn't checked systematically, but donors' levels deeper than 0.1 eV were 0.3 eV from measured ones on average, and anion vacancies' 0.5 eV; any level at which the 4f shell of Nd gains or loses an electron is missing, and so is any charge that needs one."}, "notes": ["Charges from +1 to −1 were calculated, in a supercell of 60 atoms whose images lie 10.5 Å apart. There, at one mean-value k-point, away from Γ, VASP relaxed twelve defect structures with PBEsol, and then, with r²SCAN, the best at each charge that the defect held. A relaxation stops, often at its first step in the second functional, once it is predicted to gain under 4 meV more in the first or 8 meV in the second, and that gain is counted. One that runs out of steps may have up to 50 meV left. The size correction (after Kumagai and Oba) uses a static permittivity of 21 to 26 by axis.", "This Nd has its usual valence at a charge of +1, so at −1 the last electrons may be trapped on the host's atoms beside it. Only the nearest neighbours are listed, so longer bonds may be left out.", "The remaining notes are on the crystal's structure and ground state.", "Nd is calculated as trivalent, with its 4f electrons held in the core, so their moment and levels are left out. Its PAW file is pslibrary's, regenerated with an added f projector that was set by agreement with VASP.", "The gap in r²SCAN is usually too narrow, but the 4f levels that are left out, above all Pr's and Tb's, can really lie inside a wide gap, and make the real one narrower still.", "The ground state's values with spin–orbit coupling are our DFT code's without it, plus the changes that VASP finds in r²SCAN, since our DFT code can't add it with our PAW files that hold 4f electrons in the core."], "caution": "Some of these results are doubtful; see the notes after them.", "structure": {"cell": {"a": 6.087, "c": 14.798}, "sites": [["Ba", "6c", 0, 0, 0.251], ["Nd", "3a", 0, 0, 0], ["Sb", "3b", 0, 0, 0.5], ["O", "18f", 0.0273, 0.4727, 0.2443]], "relaxed_in": "r²SCAN", "starting_structure": "a calculated one from the Materials Project"}, "values": {"host_band_gap_eV": 5.73, "stable_charges": [1, -1], "transition_levels": [{"charges": "+1/-1", "above_valence_band_eV": 4.34, "below_conduction_band_eV": 1.39}]}, "ground_state": {"method": "r²SCAN", "program": "our DFT code", "energy_above_hull_meV_per_atom": 0, "magnetic_order_without_4f_moments": "none"}, "notes_on_the_results": {"notes": ["VASP then ran HSE06 on three of the defect's structures and on the perfect cell, with the atoms held. Those are the states that were stable in r²SCAN or might become so, and the hybrid hasn't tested any other charge. The valence-band top is the perfect cell's highest level, moved by r²SCAN's step from its k-point to the true top, and the gap of 5.7 eV is HSE06's by our DFT code. These values leave out spin–orbit coupling, which hardly changes the ground state's gap. The 4f electrons of Nd are held in the core, so any band edge, level or trapping that they would bring is left out.", "As the Fermi level rises through the gap, the defect's charge goes from +1 to −1. (+1/−1) lies 4.34 eV above the valence-band top and 1.39 eV below the conduction-band bottom. It takes more than one electron at once (negative U), and there the charge 0 lies 0.61 eV higher.", "Counting from the valence-band top, the study from r²SCAN's energies, in the same gap, has (+1/0) at 4.41 eV; (0/−1) at 4.54 eV. That study's energy at a charge of 0 isn't plain r²SCAN's, whose self-interaction tends to spread a carrier. The trapped electron's energy is taken from its orbital, as calculated in the same structure without that carrier. Not all of that study's levels are settled.", "At a charge of +1, it has 9 O at 2.51 to 3.37 Å, where Ba had 12 O at 2.80 to 3.30 Å (of which 3 O are now 3.38 to 3.45 Å away), and lies 0.3 Å off the site. At a charge of −1, it has 7 O at 2.16 to 2.96 Å, where Ba had 12 O at 2.80 to 3.30 Å (of which 5 O are now 3.37 to 3.79 Å away), and lies 0.3 Å off the site, and one O atom has moved 1.1 Å towards the defect's site.", "With self-interaction taken out, the study in r²SCAN traps an electron 1.32 eV from the conduction-band bottom, at a charge of 0. Methods can differ by half an eV or more on such a carrier, even on one structure.", "HSE06 often makes so wide a gap too narrow, by a few tenths of an eV or, in the widest, by over 2 eV, so levels may lie further from one edge or both than is given, and one just inside the true gap may be missed."]}, "run_times": {"this_property": ["Our DFT code, r²SCAN single point (10 atoms, 4×4×4 k-mesh): 4 s on 4 vCPUs (AMD EPYC).", "Our DFT code, HSE06 single point with band energies (10 atoms, 3×3×3 k-mesh, bands at 1 k-point): 17 s on 16 vCPUs (Intel Xeon).", "Our DFT code, r²SCAN single point with band energies (10 atoms, 5×5×5 k-mesh, bands at 4 k-points): 8 s on 4 vCPUs (Intel Xeon).", "Our DFT code, r²SCAN DFPT Γ-point phonons, permittivity and Born charges with their ground state (10 atoms, 4×4×4 k-mesh, 4×4×4 k-mesh for the field's response in a reduced basis, 8×8×8 k-mesh for the sum of the electric susceptibility): 2.8 min on 16 vCPUs (AMD EPYC).", "pydefect, finite-size charge corrections, 21 runs: 2 to 3 s each on 4 vCPUs (AMD EPYC), summing to 45 s.", "Its runs, timed or not, include those on the perfect crystal, and the semilocal search for the defect's structures."]}}